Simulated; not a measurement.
{"formula": "CdZnSe2", "space_group": "I-42d", "property": "spin–orbit splittings at the band edges", "method": {"name": "r²SCAN with spin–orbit coupling", "program": "dft", "known_error": "In our tests on 11 semiconductors with no atom heavier than tellurium, r²SCAN's split-off energies were typically 5% under the measured ones (in Carrier and Wei, arXiv:cond-mat/0403409), while its gaps are usually too narrow, and its spin splittings have had only one test against measurement (Sakano et al., arXiv:1205.3005)."}, "notes": ["The bands, and so the gap, were made self-consistent with spin–orbit coupling, with no atom moved.", "The remaining notes are on the crystal's structure and ground state.", "The gap in r²SCAN+rVV10 is typically 20 to 30% too narrow, by our tests."], "values": {"r²SCAN_gap_without_the_coupling_eV": 1.4, "r²SCAN_gap_with_the_coupling_eV": 1.3, "valence_top_at": "Γ", "conduction_bottom_at": "Γ", "valence_split_off_energy_eV": 0.36, "valence_spin_splitting_meV": 0, "valence_spin_splitting_coefficient_α_eV_Å": 0.07, "conduction_spin_splitting_meV": 0, "conduction_spin_splitting_coefficient_α_eV_Å": "under 0.05"}, "measured": ["Measured on ZnCdSe2 (alloy, F-43m): band gap 2.1 eV (experimental value quoted from Adachi's 2009 compilation)."], "structure": {"cell": {"a": 5.895, "c": 11.604}, "sites": [["Cd", "4a", 0, 0, 0], ["Zn", "4b", 0, 0, 0.5], ["Se", "8d", 0.278, 0.25, 0.125]], "relaxed_in": "r²SCAN+rVV10", "starting_structure": "a calculated one from the Alexandria database"}, "ground_state": {"method": "r²SCAN+rVV10", "program": "dft", "energy_above_hull_meV_per_atom": 4, "magnetic_order": "none"}, "notes_on_the_results": {"notes": ["Without the coupling, the valence edge at Γ has three levels within 25 meV. With it, the second pair of levels there lies 16 meV lower than the first, and the third 370 meV lower. That fits one threefold level which the crystal field has split, with a split-off energy of 361 meV, though the levels' orbitals weren't examined.", "Without the coupling, the conduction edge isn't a threefold level that lies clear of the other bands, so it gets no split-off energy.", "Spins at the valence edge: the band's two branches lie within 1 meV of each other. Near Γ they part by 2αk, with a linear coefficient α of 0.07 eV Å across [0 0 1] and next to nothing along it. The spins turn the opposite way to k as k goes round the point, in Dresselhaus's pattern. Their component along any one axis makes up at most 50% of their squared length, with each direction of k weighted by its splitting squared. By the same measure, Rashba's pattern makes up 0%.", "Spins at the conduction edge: the band's two branches lie within 1 meV of each other. Near Γ they have no splitting that is linear in k, or one with a coefficient under 0.05 eV Å."]}, "run_times": {"this_property": ["r²SCAN single point, 2 runs (8 atoms): 6 s (75 k-points) and 8 s (200 k-points) on 4 vCPUs (AMD EPYC).", "r²SCAN single point with band energies, 2 runs (8 atoms, 75 k-points): 6 s (bands at 3 k-points) and 10 s (bands at 49 k-points) on 4 vCPUs (AMD EPYC).", "r²SCAN+SOC single point with band energies (8 atoms, 75 k-points, with a search for the band edges over many further k-points): 24 s on 16 vCPUs (AMD EPYC).", "Together these used 8.4 vCPU-minutes."]}}